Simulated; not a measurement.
{"formula": "Rb2AsF5", "space_group": "Cmcm", "property": "orbital make-up of the electronic states", "method": {"name": "r²SCAN, with Löwdin's projections of the states", "program": "our DFT code", "known_error": "In our tests on 61 crystals, our DFT code and VASP agreed within 0.05 eV on a centre and 1 point on a share nine times in ten, but another choice of orbitals often changes a share by 10 to 60% of itself, and typically moves a centre by 0.1 eV, or by 0.3 for an early metal's d and 0.7 for a metal's p."}, "notes": ["Our DFT code projects the states on free atoms' orbitals, made orthogonal by Löwdin's method, and our own script averages over energy, so counts and shares are approximate.", "A shell's centre is the mean energy of the middle 80% of its filled states, over all its element's atoms, and its marks are the means around their 10% and 90% points. Its count includes its share of the bonds, so a formally empty shell has one too.", "What a shell has below the lowest energy that is counted, as in the 2s bands of N, O and F, is left out, so its count can be short.", "Energies are from the valence-band top, and states are counted down to −12 eV, or −17 for Rb 4p and As 4s. A shell may have gaps between its marks, so its centre is a mean and needn't be a level. Weight in a distant band can pull a mark far out, and the centre too.", "The shares of the highest filled and the lowest empty state are means over any states that are degenerate with them. Those within 0.3 eV can differ, since a flatter band nearby can outweigh that state.", "The rest of the states lies in shells that aren't named, such as most elements' outer s, or in no orbital, as between the atoms. Most metals' empty p shells aren't projected on, so their neighbours' counts and shares take in part of that weight.", "These states are calculated without spin–orbit coupling, which would split Rb 4p.", "The remaining notes are on the crystal's structure and ground state.", "The gap of a halide in r²SCAN is typically 25 to 35% too narrow, by our tests."], "values": {"filled_shells": {"Rb 4p": {"electrons_per_atom": 6.0, "centre_eV": -8.5, "lower_mark_eV": -8.9, "upper_mark_eV": -8.1}, "As 4s": {"electrons_per_atom": 1.6, "centre_eV": -6.69, "lower_mark_eV": -9.9, "upper_mark_eV": 0.0}, "As 4p": {"electrons_per_atom": 1.4, "centre_eV": -4.34, "lower_mark_eV": -5.3, "upper_mark_eV": -0.1}, "F 2p": {"electrons_per_atom": 5.7, "centre_eV": -3.15, "lower_mark_eV": -5.6, "upper_mark_eV": -1.9}}, "shares_within_0.3_eV_of_the_valence_band_top_percent": {"F 2p": 57, "As 4s": 25, "As 4p": 14, "the rest": 5}, "shares_within_0.3_eV_of_the_conduction_band_bottom_percent": {"As 4p": 44, "F 2p": 17, "As 4s": 6, "the rest": 34}, "shares_of_the_highest_filled_state_percent": {"F 2p": 56, "As 4s": 27, "As 4p": 15, "the rest": 2}, "shares_of_the_lowest_empty_state_percent": {"As 4p": 42, "F 2p": 15, "As 4s": 4, "the rest": 38}}, "structure": {"cell": {"a": 6.168, "b": 13.564, "c": 6.722}, "sites": [["Rb", "4c", 0, 0.0479, 0.25], ["Rb", "4c", 0, 0.7387, 0.25], ["As", "4c", 0, 0.4024, 0.25], ["F", "4c", 0, 0.2705, 0.25], ["F", "16h", 0.2273, 0.3839, 0.0477]], "relaxed_in": "r²SCAN", "starting_structure": "a calculated one, made by putting other elements into a structure from the Materials Project or the Crystallography Open Database and relaxing it with the learned potential PET-OMat"}, "ground_state": {"method": "r²SCAN", "program": "our DFT code", "energy_above_hull_meV_per_atom": 0, "magnetic_order": "none"}, "notes_on_the_results": {"notes": ["The highest energy at which Rb 4p holds most of the states is −8.23 eV, and the next band begins 2.85 eV above that."]}, "run_times": {"this_property": ["Our DFT code, r²SCAN single point with density of states (16 atoms, 100 k-points, 900-point k-mesh for the density of states): 42 s on 16 vCPUs (Intel Xeon)."]}}